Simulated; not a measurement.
{"formula": "ZrMnFe", "space_group": "Imma", "property": "relaxed structure and formation energy", "method": {"name": "r²SCAN", "program": "dft", "known_error": "On magnetic metals in our tests, it missed measured formation enthalpies by 0.08 eV per atom and volumes by 2% on average. Its competing phases and elements may have used any of our builds. Put on one zero, their energies agreed within 0.13 meV per atom in nine of ten, but about one magnetic run in fifty ended in another state."}, "notes": ["A learned potential took the relaxation's first steps, and DFT finished it. No distortion of lower symmetry was looked for, except any that an order of spins or orbitals brings, so the crystal may be unstable against one.", "The hull is built from a list of measured and predicted phases of these elements, in the same method. Most of those were relaxed by a learned potential and then loosely by DFT, which in a few left the potential's cell as it was.", "In our tests the cohesive energies of 22 transition metals missed by 0.4 eV per atom on average, and a compound carries its elements' errors in proportion.", "The states at the Fermi level are averaged over about 0.1 eV.", "The formation energy is relative to ω-Zr (lower in r²SCAN than its usual form), antiferromagnetic δ-Mn (lower in r²SCAN than its usual form) and ferromagnetic bcc Fe.", "r²SCAN puts the magnetic metals Cr, Fe and Co too low in energy beside many of their compounds, so one that has been made can seem unstable, most of all where that element is among its competing phases. In our tests, the formation energies of CoSb, Co₂P, Zr₂Co, HfCo₂, FeGe, FeSi and Cr₃Si lay about 0.1 to 0.2 eV per atom above measured ones, but those of Pt's alloys with Cr or Fe (CrPt₃, FePt, FePt₃ and Fe₃Pt) lay about as far below.", "r²SCAN can give a metal moments that are too large, or that the real one lacks, and can choose the wrong order."], "values": {"formation_energy_eV_per_atom": -0.132, "energy_above_hull_meV_per_atom": 53, "cohesive_energy_eV_per_atom": 4.66, "band_gap_eV": 0.0, "states_at_fermi_level_per_eV_per_atom": 0.76, "unenhanced_sommerfeld_coefficient_mJ_per_K2_per_mol_of_atoms": 1.79, "density_g_per_cm3": 7.29, "volume_Å3_per_atom": 15.33, "magnetic_order": "ferrimagnetic", "kind_of_order_is_decided_in_this_method": true, "net_moment_μB_per_formula_unit": 3.61, "dimensions_of_bonding": 3, "is_polar": false, "nearest_neighbours_Å": {"Fe–Fe": 2.49, "Mn–Fe": 2.53, "Zr–Fe": 2.94}, "neighbours": {"Zr": "6 Fe (2 at 2.94 and 4 at 3.01 Å), 6 Mn (4 at 2.94 and 2 at 2.98 Å) and 4 Zr (2 at 3.07 and 2 at 3.13 Å)", "Mn": "4 Fe at 2.53 Å, 2 Mn at 2.59 Å and 6 Zr (4 at 2.94 and 2 at 2.98 Å) [icosahedron]", "Fe": "2 Fe at 2.49 Å, 4 Mn at 2.53 Å and 6 Zr (2 at 2.94 and 4 at 3.01 Å) [icosahedron]"}, "lowest_mixture_of_other_formulas": [{"formula": "ZrFe2", "space_group": "Fd-3m", "share_of_atoms": 0.5, "formation_energy_eV_per_atom": -0.199, "structure_is_from": "the Materials Project"}, {"formula": "ZrMn2", "space_group": "P6_3/mmc", "share_of_atoms": 0.5, "formation_energy_eV_per_atom": -0.171, "structure_is_from": "the Materials Project"}], "energy_above_that_mixture_meV_per_atom": 53}, "structure": {"cell": {"a": 4.976, "b": 5.187, "c": 7.127}, "sites": [["Zr", "4e", 0, 0.25, 0.6235], ["Mn", "4a", 0, 0, 0], ["Fe", "4c", 0.25, 0.25, 0.25]], "relaxed_in": "r²SCAN", "before_relaxation": {"source": "a calculated one from the Alexandria database", "space_group": "Imma", "cell": {"a": 4.957, "b": 4.987, "c": 7.05}, "sites": [["Zr", "4e", 0, 0.25, 0.6248], ["Mn", "4a", 0, 0, 0], ["Fe", "4c", 0.25, 0.25, 0.25]]}}, "notes_on_the_results": {"notes": ["Another structure of this formula, one from the Materials Project in space group Amm2, lies 11 meV per atom below the crystal. That structure has a formation energy of −0.143 eV per atom and 15.6 Å³ per atom, and is listed with 12 atoms in its primitive cell. On its own mesh of k-points, that structure's gap is zero in r²SCAN.", "The relaxed crystal is itself among the listed phases, one from Alexandria."]}, "run_times": {"relaxation_and_ground_state": ["The learned potential PET-OMat, first guess at the structure, which DFT may not use (6 atoms): 11 s on 4 vCPUs (AMD EPYC).", "r²SCAN single point, 3 runs (6 atoms, spin-polarised): from 13 s (5×5×5 k-mesh) to 34 s (300 k-points, light settings) on 4 vCPUs, summing to 81 s.", "r²SCAN relaxation, 4 runs (spin-polarised): from 8 s (6 atoms, 432 k-points, 7 steps) to 96 s (12 atoms, 240 k-points, 7 steps) on 16 vCPUs, summing to 3.1 min.", "r²SCAN single point, 15 runs: from 5 s (6 atoms, 7×7×7 k-mesh, light settings) to 85 s (6 atoms, 10×10×10 k-mesh, spin-polarised) on 4 vCPUs, summing to 5.6 min.", "r²SCAN single point, 6 runs (spin-polarised): from 14 s (6 atoms, 7×7×7 k-mesh, light settings) to 39 s (12 atoms, 500 k-points) on 16 vCPUs (Intel Xeon), summing to 2.5 min.", "r²SCAN single point with band energies (6 atoms, 10×10×10 k-mesh, bands at 371 k-points, spin-polarised): 28 s on 16 vCPUs (Intel Xeon).", "Together these used 2.1 vCPU-hours."]}}